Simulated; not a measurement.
{"formula": "Ti2TaIn", "space_group": "P4/mmm", "property": "Bader charges", "method": {"name": "r²SCAN, with Bader's analysis of the density", "program": "our DFT code", "known_error": "In our tests on over 100 crystals, our DFT code's and VASP's mean charges of an element differed by 0.01 e in the median, and by about 0.3 e at most, in perchlorates, where our DFT code's match a calculation with all the electrons."}, "notes": ["A Bader charge is not an oxidation state: in a salt it's usually smaller, and in an alloy it also counts how the atoms share the space.", "Our own script averages the atoms' charges, and gives any maximum of the density on a bond between two like atoms of a non-metal or metalloid to those atoms.", "Electrons between the atoms, as in an electride, count as an atom's unless the density has a maximum there.", "The values leave out spin–orbit coupling."], "caution": "The crystal's structure or ground state is in some doubt; see the notes after the results.", "structure": {"cell": {"a": 3.346, "c": 6.571}, "sites": [["Ti", "2g", 0, 0, 0.2301], ["Ta", "1c", 0.5, 0.5, 0], ["In", "1d", 0.5, 0.5, 0.5]], "relaxed_in": "r²SCAN", "starting_structure": "a calculated one from the Open Quantum Materials Database"}, "values": {"mean_charges_e": {"Ti": 0.91, "Ta": -0.89, "In": -0.93}, "mean_basin_volumes_Å3": {"Ti": 12.6, "Ta": 23.4, "In": 25.0}}, "ground_state": {"method": "r²SCAN", "program": "our DFT code", "energy_above_hull_meV_per_atom": 0, "magnetic_order": "antiferromagnetic"}, "notes_on_the_results": {"notes": ["The remaining notes are on the crystal's structure and ground state.", "Only some starts reach its moments, and DFT often gives such a metal moments that the real one lacks, so this one's may not be real."]}, "run_times": {"this_property": ["Our DFT code, r²SCAN single point with Bader charges (8 atoms, 1,568 k-points, spin-polarised): 39 s on 16 vCPUs (AMD EPYC)."]}}